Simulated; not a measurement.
{"series": "Guests as interstitials at the coincidence interface of B20 CoSi(001) with Ru(0001)", "what_changes": "the guest", "about": "These values are gathered from the members' own records, and the series may have further members that aren't given here. A pair of members is compared in the methods that have both. The methods disagree on it if two put it in opposite orders, each by more than any stated margin, and it's otherwise too close to tell if one is within that margin. Signs are counted likewise. A percentage is null where the mean size is within the margin. Agreement between methods doesn't show that they're right.", "quantities": [{"quantity": "segregation energy, in eV: the guest's lowest form at the interface less its lowest in the bulk, so negative where it's bound", "methods_and_checks": [{"for": ["H as an interstitial", "C as an interstitial", "N as an interstitial", "O as an interstitial", "F as an interstitial"], "about": "r²SCAN relaxations, from a learned potential's search, with the other methods as single points on those structures, scaled to their own lattices. They're at 0 K, with one guest in a small periodic cell. A guest is kept to its named sort of site, in the bulk too, though it may prefer another. In our tests on 6 cases at interfaces, twice the area moved the lowest segregation energy by 0.04 eV on average (8% of the mean size, and at most 0.11 eV), and the change in the work of separation by 0.07 eV on average (8% of the mean size, and at most 0.18 eV). Harder searches on other potentials found a form over 0.05 eV lower, in the bulk or at the interface, in none of 20 random cases, and on the faces in 4 of 20. None of those tests had a compound wire or SiO2. An added guest in a conducting compound has many forms. Too few measurements could be compared to pass or fail our segregation energies at interfaces. Against the only one, a loosely measured enthalpy at Al's interface with Al₂O₃, r²SCAN bound the guest too weakly, by 57% of the measured size."}, {"for": ["B as an interstitial"], "about": "r²SCAN relaxations, from a learned potential's search, with the other methods as single points on those structures, scaled to their own lattices. They're at 0 K, with one guest in a small periodic cell. A guest is kept to its named sort of site, in the bulk too, though it may prefer another. In our tests on 6 cases at interfaces, twice the area moved the lowest segregation energy by 0.04 eV on average (8% of the mean size, and at most 0.11 eV), and the change in the work of separation by 0.07 eV on average (8% of the mean size, and at most 0.18 eV). Harder searches on other potentials found a form over 0.05 eV lower, in the bulk or at the interface, in none of 20 random cases, and on the faces in 4 of 20. None of those tests had a compound wire or SiO2. An added guest in a conducting compound has many forms. The perfect crystal's energy, from which a segregation energy counts, is corrected to a cell of 432 sites, by r²SCAN's change there, in every method. Too few measurements could be compared to pass or fail our segregation energies at interfaces. Against the only one, a loosely measured enthalpy at Al's interface with Al₂O₃, r²SCAN bound the guest too weakly, by 57% of the measured size."}], "members": [{"member": "H as an interstitial", "note": "r²SCAN gives CoSi moments here that are probably that functional's error, and which have moved its values at such interfaces by up to about 30%. So the other methods are the better guide. In its lowest form at the interface the guest has slipped into or just under the first layer of the Ru, and deeper places there may be lower still. In r²SCAN, at the interface, the cell without the guest is magnetic, which may be an artefact.", "r²SCAN": -0.75, "PBEsol": -0.71, "RPBE": -0.72}, {"member": "B as an interstitial", "note": "r²SCAN gives CoSi moments here that are probably that functional's error, and which have moved its values at such interfaces by up to about 30%. So the other methods are the better guide. In r²SCAN, at the interface, the cell without the guest is magnetic, which may be an artefact.", "r²SCAN": -2.74, "PBEsol": -2.8, "RPBE": -2.57}, {"member": "C as an interstitial", "note": "r²SCAN gives CoSi moments here that are probably that functional's error, and which have moved its values at such interfaces by up to about 30%. So the other methods are the better guide. In r²SCAN, at the interface, the cell without the guest is magnetic, which may be an artefact.", "r²SCAN": -3.33, "PBEsol": -3.46, "RPBE": -3.07}, {"member": "N as an interstitial", "note": "r²SCAN gives CoSi moments here that are probably that functional's error, and which have moved its values at such interfaces by up to about 30%. So the other methods are the better guide. In r²SCAN, at the interface, the cell without the guest is magnetic, which may be an artefact.", "r²SCAN": -2.02, "PBEsol": -2.33, "RPBE": -2.03}, {"member": "O as an interstitial", "note": "r²SCAN gives CoSi moments here that are probably that functional's error, and which have moved its values at such interfaces by up to about 30%. So the other methods are the better guide. In r²SCAN, in the perfect crystal, the final single point has forces of up to 0.46 eV/Å, so the form may lie somewhat lower. In r²SCAN, at the interface, the cell without the guest is magnetic, which may be an artefact.", "r²SCAN": -1.85, "PBEsol": -1.87, "RPBE": -1.8}, {"member": "F as an interstitial", "note": "r²SCAN gives CoSi moments here that are probably that functional's error, and which have moved its values at such interfaces by up to about 30%. So the other methods are the better guide. In r²SCAN, in the perfect crystal, the final single point has forces of up to 0.46 eV/Å, so the form may lie somewhat lower. In r²SCAN, at the interface, the cell without the guest is magnetic, which may be an artefact.", "r²SCAN": -2.83, "PBEsol": -2.45, "RPBE": -2.52}], "agreement": {"margin": 0.05, "all methods": {"on_each_member's_sign": {"agree": 6, "disagree": 0}, "on_each_pair's_order": {"agree": 14, "disagree": 1}}, "PBEsol against r²SCAN": {"on_each_member's_sign": {"agree": 6, "disagree": 0}, "on_each_pair's_order": {"agree": 14, "disagree": 1}, "mean_difference": -0.0167, "mean_absolute_difference_as_percent_of_the_mean_size": 7.0, "mean_absolute_difference_in_changes_between_members_as_percent_of_their_mean_size": 24.2}, "RPBE against r²SCAN": {"on_each_member's_sign": {"agree": 6, "disagree": 0}, "on_each_pair's_order": {"agree": 14, "disagree": 0, "too_close_to_tell": 1}, "mean_difference": 0.135, "mean_absolute_difference_as_percent_of_the_mean_size": 6.1, "mean_absolute_difference_in_changes_between_members_as_percent_of_their_mean_size": 14.6}}}, {"quantity": "change in the ideal work of separation, in eV for each guest, when the interface is parted into two free faces, with the guest on the face of the wire", "methods_and_checks": ["r²SCAN relaxations, from a learned potential's search, with the other methods as single points on those structures, scaled to their own lattices. They're at 0 K, with one guest in a small periodic cell. A guest is kept to its named sort of site, in the bulk too, though it may prefer another. In our tests on 6 cases at interfaces, twice the area moved the lowest segregation energy by 0.04 eV on average (8% of the mean size, and at most 0.11 eV), and the change in the work of separation by 0.07 eV on average (8% of the mean size, and at most 0.18 eV). Harder searches on other potentials found a form over 0.05 eV lower, in the bulk or at the interface, in none of 20 random cases, and on the faces in 4 of 20. None of those tests had a compound wire or SiO2. An added guest in a conducting compound has many forms. This sort missed its lab check, of the sign of a guest's effect on adhesion. With the guest in the lowest form that counted on either face, r²SCAN (in some cases r²SCAN+rVV10) had the right sign in 12 of 13 cases where it lowers a measured adhesion, and in 6 of 11 where it raises one (3 of 11 before we found values on oxides' faces unsound, and stopped counting them). With the guest kept on the wire's face those were 9 of 13 and 9 of 11. Most of the measurements are loose, and a bare face can be far more reactive than a real one."], "members": [{"member": "H as an interstitial", "note": "r²SCAN gives CoSi moments here that are probably that functional's error, and which have moved its values at such interfaces by up to about 30%. So the other methods are the better guide. In its lowest form at the interface the guest has slipped into or just under the first layer of the Ru, and deeper places there may be lower still. In r²SCAN, at the interface, the cell without the guest is magnetic, which may be an artefact. In r²SCAN and RPBE, on the faces, the cell without the guest is magnetic, which may be an artefact. The clean CoSi parts more easily within itself, so this isn't where the joint would break, and its own atoms may also gain by staying on the other face.", "r²SCAN": -0.49, "PBEsol": -0.27, "RPBE": -0.36}, {"member": "B as an interstitial", "note": "r²SCAN gives CoSi moments here that are probably that functional's error, and which have moved its values at such interfaces by up to about 30%. So the other methods are the better guide. In r²SCAN, at the interface, the cell without the guest is magnetic, which may be an artefact. In r²SCAN and RPBE, on the faces, the cell without the guest is magnetic, which may be an artefact. The clean CoSi parts more easily within itself, so this isn't where the joint would break, and its own atoms may also gain by staying on the other face.", "r²SCAN": 0.71, "PBEsol": 0.85, "RPBE": 0.81}, {"member": "C as an interstitial", "note": "r²SCAN gives CoSi moments here that are probably that functional's error, and which have moved its values at such interfaces by up to about 30%. So the other methods are the better guide. In r²SCAN, at the interface, the cell without the guest is magnetic, which may be an artefact. In r²SCAN and RPBE, on the faces, the cell without the guest is magnetic, which may be an artefact. The clean CoSi parts more easily within itself, so this isn't where the joint would break, and its own atoms may also gain by staying on the other face.", "r²SCAN": 0.6, "PBEsol": 0.87, "RPBE": 0.62}, {"member": "N as an interstitial", "note": "r²SCAN gives CoSi moments here that are probably that functional's error, and which have moved its values at such interfaces by up to about 30%. So the other methods are the better guide. In r²SCAN, at the interface, the cell without the guest is magnetic, which may be an artefact. In r²SCAN and RPBE, on the faces, the cell without the guest is magnetic, which may be an artefact. The clean CoSi parts more easily within itself, so this isn't where the joint would break, and its own atoms may also gain by staying on the other face.", "r²SCAN": -1.15, "PBEsol": -0.49, "RPBE": -0.8}, {"member": "O as an interstitial", "note": "r²SCAN gives CoSi moments here that are probably that functional's error, and which have moved its values at such interfaces by up to about 30%. So the other methods are the better guide. In r²SCAN, in the perfect crystal, the final single point has forces of up to 0.46 eV/Å, so the form may lie somewhat lower. In r²SCAN, at the interface, the cell without the guest is magnetic, which may be an artefact. In r²SCAN and RPBE, on the faces, the cell without the guest is magnetic, which may be an artefact. The clean CoSi parts more easily within itself, so this isn't where the joint would break, and its own atoms may also gain by staying on the other face.", "r²SCAN": -2.26, "PBEsol": -2.17, "RPBE": -2.18}, {"member": "F as an interstitial", "note": "r²SCAN gives CoSi moments here that are probably that functional's error, and which have moved its values at such interfaces by up to about 30%. So the other methods are the better guide. In r²SCAN, in the perfect crystal, the final single point has forces of up to 0.46 eV/Å, so the form may lie somewhat lower. In r²SCAN, at the interface, the cell without the guest is magnetic, which may be an artefact. In r²SCAN and RPBE, on the faces, the cell without the guest is magnetic, which may be an artefact. The clean CoSi parts more easily within itself, so this isn't where the joint would break, and its own atoms may also gain by staying on the other face.", "r²SCAN": -3.76, "PBEsol": -4.22, "RPBE": -4.0}], "agreement": {"margin": 0.05, "all methods": {"on_each_member's_sign": {"agree": 6, "disagree": 0}, "on_each_pair's_order": {"agree": 14, "disagree": 0, "too_close_to_tell": 1}}, "PBEsol against r²SCAN": {"on_each_member's_sign": {"agree": 6, "disagree": 0}, "on_each_pair's_order": {"agree": 14, "disagree": 0, "too_close_to_tell": 1}, "mean_difference": 0.153, "mean_absolute_difference_as_percent_of_the_mean_size": 20.5, "mean_absolute_difference_in_changes_between_members_as_percent_of_their_mean_size": 19.7}, "RPBE against r²SCAN": {"on_each_member's_sign": {"agree": 6, "disagree": 0}, "on_each_pair's_order": {"agree": 15, "disagree": 0}, "mean_difference": 0.0733, "mean_absolute_difference_as_percent_of_the_mean_size": 10.3, "mean_absolute_difference_in_changes_between_members_as_percent_of_their_mean_size": 10.4}}}, {"quantity": "change in the ideal work of separation, in eV for each guest, when the interface is parted into two free faces, with the guest on the face of the other material", "methods_and_checks": ["r²SCAN relaxations, from a learned potential's search, with the other methods as single points on those structures, scaled to their own lattices. They're at 0 K, with one guest in a small periodic cell. A guest is kept to its named sort of site, in the bulk too, though it may prefer another. In our tests on 6 cases at interfaces, twice the area moved the lowest segregation energy by 0.04 eV on average (8% of the mean size, and at most 0.11 eV), and the change in the work of separation by 0.07 eV on average (8% of the mean size, and at most 0.18 eV). Harder searches on other potentials found a form over 0.05 eV lower, in the bulk or at the interface, in none of 20 random cases, and on the faces in 4 of 20. None of those tests had a compound wire or SiO2. An added guest in a conducting compound has many forms. This sort missed its lab check, of the sign of a guest's effect on adhesion. With the guest in the lowest form that counted on either face, r²SCAN (in some cases r²SCAN+rVV10) had the right sign in 12 of 13 cases where it lowers a measured adhesion, and in 6 of 11 where it raises one (3 of 11 before we found values on oxides' faces unsound, and stopped counting them). With the guest kept on the wire's face those were 9 of 13 and 9 of 11. Most of the measurements are loose, and a bare face can be far more reactive than a real one."], "members": [{"member": "H as an interstitial", "note": "r²SCAN gives CoSi moments here that are probably that functional's error, and which have moved its values at such interfaces by up to about 30%. So the other methods are the better guide. In its lowest form at the interface the guest has slipped into or just under the first layer of the Ru, and deeper places there may be lower still. In r²SCAN, at the interface, the cell without the guest is magnetic, which may be an artefact. In r²SCAN and RPBE, on the faces, the cell without the guest is magnetic, which may be an artefact. The clean CoSi parts more easily within itself, so this isn't where the joint would break, and its own atoms may also gain by staying on the other face.", "r²SCAN": -0.78, "PBEsol": -0.71, "RPBE": -0.69}, {"member": "B as an interstitial", "note": "r²SCAN gives CoSi moments here that are probably that functional's error, and which have moved its values at such interfaces by up to about 30%. So the other methods are the better guide. In r²SCAN, at the interface, the cell without the guest is magnetic, which may be an artefact. In r²SCAN and RPBE, on the faces, the cell without the guest is magnetic, which may be an artefact. The clean CoSi parts more easily within itself, so this isn't where the joint would break, and its own atoms may also gain by staying on the other face.", "r²SCAN": -0.25, "PBEsol": 0.03, "RPBE": -0.06}, {"member": "C as an interstitial", "note": "r²SCAN gives CoSi moments here that are probably that functional's error, and which have moved its values at such interfaces by up to about 30%. So the other methods are the better guide. In r²SCAN, at the interface, the cell without the guest is magnetic, which may be an artefact. In r²SCAN and RPBE, on the faces, the cell without the guest is magnetic, which may be an artefact. The clean CoSi parts more easily within itself, so this isn't where the joint would break, and its own atoms may also gain by staying on the other face.", "r²SCAN": -1.18, "PBEsol": -0.92, "RPBE": -1.08}, {"member": "N as an interstitial", "note": "r²SCAN gives CoSi moments here that are probably that functional's error, and which have moved its values at such interfaces by up to about 30%. So the other methods are the better guide. In r²SCAN, at the interface, the cell without the guest is magnetic, which may be an artefact. In r²SCAN and RPBE, on the faces, the cell without the guest is magnetic, which may be an artefact. The clean CoSi parts more easily within itself, so this isn't where the joint would break, and its own atoms may also gain by staying on the other face.", "r²SCAN": -2.16, "PBEsol": -1.88, "RPBE": -1.99}, {"member": "O as an interstitial", "note": "r²SCAN gives CoSi moments here that are probably that functional's error, and which have moved its values at such interfaces by up to about 30%. So the other methods are the better guide. In r²SCAN, in the perfect crystal, the final single point has forces of up to 0.46 eV/Å, so the form may lie somewhat lower. In r²SCAN, at the interface, the cell without the guest is magnetic, which may be an artefact. In r²SCAN and RPBE, on the faces, the cell without the guest is magnetic, which may be an artefact. The clean CoSi parts more easily within itself, so this isn't where the joint would break, and its own atoms may also gain by staying on the other face.", "r²SCAN": -2.36, "PBEsol": -2.49, "RPBE": -2.34}, {"member": "F as an interstitial", "note": "r²SCAN gives CoSi moments here that are probably that functional's error, and which have moved its values at such interfaces by up to about 30%. So the other methods are the better guide. In r²SCAN, in the perfect crystal, the final single point has forces of up to 0.46 eV/Å, so the form may lie somewhat lower. In r²SCAN, at the interface, the cell without the guest is magnetic, which may be an artefact. In r²SCAN and RPBE, on the faces, the cell without the guest is magnetic, which may be an artefact. The clean CoSi parts more easily within itself, so this isn't where the joint would break, and its own atoms may also gain by staying on the other face.", "r²SCAN": -2.96, "PBEsol": -3.47, "RPBE": -3.14}], "agreement": {"margin": 0.05, "all methods": {"on_each_member's_sign": {"agree": 5, "disagree": 0, "too_close_to_tell": 1}, "on_each_pair's_order": {"agree": 15, "disagree": 0}}, "PBEsol against r²SCAN": {"on_each_member's_sign": {"agree": 5, "disagree": 0, "too_close_to_tell": 1}, "on_each_pair's_order": {"agree": 15, "disagree": 0}, "mean_difference": 0.0417, "mean_absolute_difference_as_percent_of_the_mean_size": 15.8, "mean_absolute_difference_in_changes_between_members_as_percent_of_their_mean_size": 27.9}, "RPBE against r²SCAN": {"on_each_member's_sign": {"agree": 6, "disagree": 0}, "on_each_pair's_order": {"agree": 15, "disagree": 0}, "mean_difference": 0.065, "mean_absolute_difference_as_percent_of_the_mean_size": 7.7, "mean_absolute_difference_in_changes_between_members_as_percent_of_their_mean_size": 12.0}}}]}